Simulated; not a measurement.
{"title": "Diffusion of La through NiSi, by Si vacancies", "series": ["Guests in NiSi, on the Si site", "La in silicides, on a non-metal's site"], "method": "Plane-wave PAW DFT in our DFT code, in a neutral periodic cell of the ideal crystal, of fixed size, at 0 K, with no zero-point energy or spin–orbit coupling. The learned potential PET-MAD-S 1.6 proposed starting structures, and gives none of the values. r²SCAN relaxed them with quicker settings: a 2×2×2 k-mesh, a smearing of 0.2 eV, coarser grids, larger cores for a host's late metals, and plane waves that fade out around 390 eV. r²SCAN's energies are single points at those structures, on a 6×6×6 mesh (interpolated from a coarser one) with that cutoff at 510 eV and a search for lower electronic and magnetic states, and are extrapolated from a smearing of 0.1 eV to none. PBEsol, RPBE and optB86b-vdW gave single points on the coarse mesh, with spin only where r²SCAN has moments and with those structures stretched to each one's own lattice, and take r²SCAN's correction for the mesh.", "search": "The potential found 49 forms and tried 180 paths between them. r²SCAN then made 39 relaxations, screened the saddles that could matter by single points, and made 21 climbing-image elastic bands, from bent starts. No saddle's vibrations were calculated. The search allows one vacancy, within 4.8 Å of the guest, and at most one host atom on a wrong site, so it leaves out clusters of vacancies. This is diffusion through the perfect lattice, while in a real film grain boundaries are often much faster.", "definitions": "The migration barrier is the highest saddle of the lowest path found on which the guest can travel without end, over the defect's lowest form. The pair has to travel as a whole, so the vacancy must also get round the guest, or leave it and come back. A binding energy is positive where the two attract. The activation energies are the highest saddle over the lone guest on its site, with and without the cost of making the vacancy, and hold at low temperature while few guests are paired. But where a vacancy costs less than the binding energy, most guests on these sites are paired in equilibrium, so the one with equilibrium vacancies counts from the pair, and equals the migration barrier. Clusters aren't allowed for. A guest that prefers another sort of site has to pay that difference too. A removed host atom goes to a reservoir at either of two limits. Each is where the host meets that pure element (face-centred cubic Ni; diamond-cubic Si) or, if that comes first, where the other element's vacancies cost nothing. Each method has its own limits, which are named as in r²SCAN. These are outer bounds, which ignore antisites, the host's other compounds and any that the guest would form. A relaxation volume is by how much the defect would swell the crystal at a fixed shape (which the bulk modulus also assumes), and directions are on the conventional cell's three axes.", "known_errors": "Against measurements, the main method's activation energies with equilibrium vacancies, taken at a pure element's chemical potential or midway between the two and not at these records' narrower limits, were 51% off on average (2.25 eV, and at worst 101% too high, for Mo in MoSi₂) for 10 cases in TiC, ZrC, NbC, NiAl, MoSi₂, TiSi₂, CoSi₂ and TiN, and 9 were too high. That misses our mark for the values. The other functionals erred alike. The cell's size and the search's limits explain a part. The rest, which wasn't tested, is probably that real samples are off stoichiometry, and diffuse by clusters of defects or along boundaries. So diffusion in a real film may be many decades faster. The barrier wasn't checked apart from the other terms. In tests, a final mesh 1.6 times as dense moved 9 barriers by 0.01 eV on average (0.4% of their size, and 0.03 eV at most), and 21 vacancies' formation energies by 0.03 eV on average (1.4% of their size, and 0.13 eV at most). Cells of twice the size moved 14 barriers by 0.09 eV on average (3.0% of their size, and 0.39 eV at most), and 12 vacancies' formation energies by 0.07 eV on average (2.3% of their size, and 0.29 eV at most). VASP in our DFT code's place moved 7 barriers by 0.01 eV on average (0.3% of their size, and 0.02 eV at most), and 4 vacancies' formation energies by 0.01 eV on average (0.3% of their size, and 0.02 eV at most). The search can miss a lower path or form. Of 53 routes that a test searched again, twice as hard and with other potentials, 4 ended with a saddle or a resting form over 0.1 eV lower, and 2 with one that much higher, by up to 23% of the barrier. Binding energies are less sure in proportion. The denser mesh moved 7 of them by 0.03 eV on average (9% of their size, and 0.06 eV at most), and the larger cells moved 10 by 0.04 eV (10%, and 0.14 eV at most).", "doubts": ["Some of these results are doubtful; see the notes after them."], "host": {"name": "NiSi", "structure": "MnP type", "space_group": "Pnma (62)", "r²SCAN lattice constants, Å": [5.113, 3.343, 5.57], "r²SCAN bulk modulus, GPa": 182, "supercell": "96 sites, at least 11.14 Å from their images", "formation energy, eV per atom": {"r²SCAN": -0.47, "PBEsol": -0.59, "RPBE": -0.46, "optB86b-vdW": -0.49}, "r²SCAN mean Bader charges, e": {"Ni": -0.53, "Si": 0.53}, "r²SCAN chemical potentials, in eV from the pure elements'": {"Ni-rich": {"Ni": 0.0, "Si": -0.95}, "Si-rich": {"Ni": -0.95, "Si": 0.0}}}, "values": {"migration barrier, eV": {"r²SCAN": 1.61, "PBEsol": 1.63, "RPBE": 1.53, "optB86b-vdW": 1.57}, "vacancy's formation energy, eV": {"against pure Si": {"r²SCAN": 1.65, "PBEsol": 2.08, "RPBE": 1.49, "optB86b-vdW": 1.74}, "Ni-rich": {"r²SCAN": 0.7, "PBEsol": 0.9, "RPBE": 0.56, "optB86b-vdW": 0.76}, "Si-rich": {"r²SCAN": 1.65, "PBEsol": 2.08, "RPBE": 1.49, "optB86b-vdW": 1.74}}, "activation energy with equilibrium vacancies, eV": {"Ni-rich": {"r²SCAN": 1.61, "PBEsol": 1.63, "RPBE": 1.53, "optB86b-vdW": 1.57}, "Si-rich": {"r²SCAN": 1.61, "PBEsol": 1.66, "RPBE": 1.53, "optB86b-vdW": 1.57}}, "binding energy of the lowest pair, eV": {"r²SCAN": 2.11, "PBEsol": 2.05, "RPBE": 1.87, "optB86b-vdW": 1.88}, "activation energy at a fixed concentration of vacancies, eV": {"r²SCAN": -0.5, "PBEsol": -0.42, "RPBE": -0.34, "optB86b-vdW": -0.31}, "r²SCAN binding energy of a pair 4.51 Å apart, partly with the quicker settings, eV": 0.41, "directions": "That barrier is for travel along [0 1 0] or any equivalent. A vacancy that goes further than 4.8 Å from the guest wasn't tried, and might open more directions at that barrier.", "migration barrier within the (0 0 1) plane or any equivalent (an upper bound), eV": {"r²SCAN": 2.33, "PBEsol": 2.44, "RPBE": 2.11, "optB86b-vdW": 2.18}, "migration barrier in all three dimensions (an upper bound), eV": {"r²SCAN": 2.51, "PBEsol": 2.61, "RPBE": 2.3, "optB86b-vdW": 2.49}, "agreement": "r²SCAN, PBEsol, RPBE and optB86b-vdW put the migration barrier from 1.53 to 1.63 eV, a spread of 6% of r²SCAN's value."}, "rates": {"about": "Each is log₁₀ of a rate in s⁻¹, as ν exp(−E/kT) with that functional's energy. ν is 2.7 THz, the frequency in a sine-shaped well of the limiting hop's r²SCAN height, length and mass. That leaves out the entropy and the number of equivalent hops, which can add two or more decades, and an error of 0.1 eV is 0.75 decades at 400 °C.", "one pair's passages over the highest saddle": {"100 °C": {"r²SCAN": -9.3, "PBEsol": -9.6, "RPBE": -8.2, "optB86b-vdW": -8.8}, "400 °C": {"r²SCAN": 0.4, "PBEsol": 0.2, "RPBE": 1.0, "optB86b-vdW": 0.7}, "800 °C": {"r²SCAN": 4.9, "PBEsol": 4.8, "RPBE": 5.3, "optB86b-vdW": 5.1}}}, "the lowest form, in r²SCAN": {"form": "The guest lies off the sites, 1.13 Å from the nearest. Empty or shared sites: Si (1.1 Å from the guest), Ni (1.5 Å from the guest), Si (1.6 Å from the guest), Si (3.6 Å from the guest). An atom of Si (3.1 Å from the guest) lies off the sites, 2.16 Å from an atom of Ni. An atom of Ni (3.1 Å from the guest) lies off the sites, 2.16 Å from an atom of Si.", "guest's nearest atoms' distances, Å": {"Ni": [2.64, 2.76, 2.91, 2.95, 3.04, 3.08, 3.18, 3.42], "Si": [2.87, 2.94, 2.95, 3.1, 3.16, 3.27]}, "guest's Bader charge, e": 1.39, "guest's Bader volume, Å³": 19.0, "guest's moment, μB": 0.0, "relaxation volume, Å³": 12.1, "atoms around the guest (x y z from it, Å)": "Ni 0.02 0.96 2.46; Ni -2.48 -1.04 -0.63; Si -0.83 -2.74 0.00; Ni 0.22 2.61 -1.26; Si 1.85 1.11 -2.00; Ni 2.80 -0.70 -0.58; Si 1.04 2.56 1.03; Ni -2.50 0.79 1.55; Ni 1.39 -0.93 -2.59; Si 1.39 -2.52 -1.13; Si -1.33 -0.92 -2.71; Ni 2.64 0.88 1.54; Si -1.49 -0.84 2.78; Ni -0.01 -2.61 2.22"}, "the highest saddle, in r²SCAN": {"on a hop in which": "an atom of Ni moves 1.41 Å and an atom of Si moves 1.35 Å", "guest's nearest atoms' distances, Å": {"Ni": [2.63, 2.69, 2.7, 2.98, 3.04, 3.17, 3.41], "Si": [2.82, 2.88, 3.0, 3.22, 3.28, 3.29, 3.39]}, "guest's Bader charge, e": 1.31, "guest's Bader volume, Å³": 19.0, "guest's moment, μB": 0.0, "relaxation volume, Å³": 13.1, "atoms around the guest (x y z from it, Å)": "Ni 0.39 1.78 -1.90; Ni 0.37 -1.90 -1.87; Ni -2.40 -0.08 1.24; Si 1.59 -1.71 1.58; Si 1.55 1.50 1.91; Ni -2.23 1.69 -1.01; Si 1.91 -0.09 -2.31; Ni -2.22 -1.82 -1.00; Ni 2.99 -0.02 1.06; Si -1.38 1.60 2.44; Si -0.54 3.21 -0.39; Si -1.37 -1.76 2.42; Si -0.54 -3.33 -0.37; Ni 2.87 1.55 -1.00; Ni 2.83 -1.69 -0.93"}, "path": {"about": "Energies here are r²SCAN's with the quicker settings, over form A, which is the lowest with the final ones. These hops can be repeated without end, and each round advances the guest by 1.67 Å along [0 1 0] on average.", "forms": {"A": {"energy, eV": 0.0, "form": "The guest lies off the sites, 1.13 Å from the nearest. Empty or shared sites: Si (1.1 Å from the guest), Ni (1.5 Å from the guest), Si (1.6 Å from the guest), Si (3.6 Å from the guest). An atom of Si (3.1 Å from the guest) lies off the sites, 2.16 Å from an atom of Ni. An atom of Ni (3.1 Å from the guest) lies off the sites, 2.16 Å from an atom of Si."}, "B": {"energy, eV": 0.64, "form": "The guest lies off the sites, 1.32 Å from the nearest. Empty sites: Si (1.3 Å from the guest), Si (1.3 Å from the guest)."}, "C": {"energy, eV": 0.29, "form": "The guest lies off the sites, 1.39 Å from the nearest. Empty or shared sites: Si (1.4 Å from the guest), Ni (1.4 Å from the guest), Si (1.5 Å from the guest). An atom of Ni (3.1 Å from the guest) lies off the sites, 2.14 Å from an atom of Si."}, "D": {"energy, eV": 1.29, "form": "The guest lies off the sites, 0.86 Å from the nearest. Empty or shared sites: Si (0.9 Å from the guest), Si (1.8 Å from the guest), Ni (1.8 Å from the guest), Si (3.8 Å from the guest). An atom of Ni (2.9 Å from the guest) lies off the sites, 2.23 Å from an atom of Si. An atom of Si (3.0 Å from the guest) lies off the sites, 2.21 Å from an atom of Ni."}, "E": {"energy, eV": 1.54, "form": "The guest lies off the sites, 0.71 Å from the nearest. Empty or shared sites: Si (0.7 Å from the guest), Ni (1.9 Å from the guest), Si (2.1 Å from the guest), Si (2.2 Å from the guest). An atom of Ni (3.9 Å from the guest) stands on a site of Si. An atom of Si (2.9 Å from the guest) lies off the sites, 2.21 Å from an atom of Ni. An atom of Si (2.9 Å from the guest) lies off the sites, 2.21 Å from an atom of Ni."}}, "hops": [{"from": "A", "to": "B", "in which": "an atom of Ni moves 1.49 Å", "top, eV": 0.67}, {"from": "B", "to": "C", "in which": "an atom of Ni moves 2.1 Å", "top, eV": 0.96}, {"from": "C", "to": "D", "in which": "an atom of Si moves 1.51 Å", "top, eV": 1.35}, {"from": "D", "to": "E", "in which": "an atom of Ni moves 1.41 Å and an atom of Si moves 1.35 Å", "top, eV": 1.55}, {"from": "E", "to": "D", "in which": "an atom of Ni moves 1.41 Å and an atom of Si moves 1.35 Å", "top, eV": 1.55}, {"from": "D", "to": "C", "in which": "an atom of Si moves 1.51 Å", "top, eV": 1.35}, {"from": "C", "to": "B", "in which": "an atom of Ni moves 2.1 Å", "top, eV": 0.96}, {"from": "B", "to": "A", "in which": "an atom of Ni moves 1.49 Å", "top, eV": 0.67}]}, "notes_on_the_results": {"doubts": ["In r²SCAN the guest and a vacancy on the Si sites still attract by 0.41 eV when 4.51 Å apart. If that comes from the cell's size, that site's solution, binding and activation energies are off by up to as much.", "A host atom's hop limits the path, and atoms can take wrong sites well under its top. Cycles with two host atoms on wrong sites weren't tried, so the barrier is an upper bound.", "The host's atoms are arranged otherwise in the lowest pair than round the lone vacancy. The other methods take r²SCAN's choice for each, which may itself make their binding energies differ."]}, "run_times": ["r²SCAN relaxation of the perfect supercell, in our DFT code (96 atoms): 26 s on 16 vCPUs (AMD EPYC).", "r²SCAN single points at the full cutoff, on the fine mesh with a search for lower electronic states, and on the coarse mesh, in our DFT code, 2 runs (95 to 96 atoms): 748 to 934 s each on 16 vCPUs (AMD EPYC).", "single points in PBEsol, RPBE, optB86b-vdW, in our DFT code, 2 runs (95 to 96 atoms): 66 to 81 s each on 8 vCPUs (AMD EPYC).", "relaxations of a reference crystal or molecule in each functional, in our DFT code, 8 runs (1 to 8 atoms): 6 to 66 s each on 8 vCPUs (AMD EPYC).", "a search for forms and paths with the learned potential PET-MAD-S 1.6, which only proposes structures (95 atoms): 2,009 s on 8 vCPUs (AMD EPYC).", "a stretch of the search for the lowest path, which is many r²SCAN relaxations and elastic bands, in our DFT code (95 atoms): 358 s on one H100.", "r²SCAN single points at the full cutoff, on the fine mesh with a search for lower electronic states, and on the coarse mesh, in our DFT code, 11 runs (95 to 96 atoms): 36 to 49 s each on one H100.", "single points in PBEsol, RPBE, optB86b-vdW, in our DFT code, 2 runs (95 to 96 atoms): 16 to 52 s each on one H100.", "a search for single sites' forms with the learned potential PET-MAD-S 1.6, which only proposes structures, 2 runs (95 to 96 atoms): 109 to 268 s each on 4 vCPUs (AMD EPYC, Intel Xeon).", "r²SCAN relaxations of one site, in our DFT code, 2 runs (95 to 96 atoms): 30 to 129 s each on 8 vCPUs (AMD EPYC)."]}